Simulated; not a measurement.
{"formula": "MgWF6", "space_group": "R-3", "property": "Raman spectrum", "method": {"name": "harmonic modes at Γ, from force constants by displacements in r²SCAN+U", "program": "The DFT code, with our own scripts for the modes and their symmetries", "known_error": "In our tests on 11 magnets with a gap, ten of them with a U, half of 62 measured Raman lines were met within 1.2%, and nine in ten within 3.8%."}, "notes": ["Only a few kinds of bond are examined in naming a mode's motion, so it may also stretch others.", "Scattering by magnons is left out.", "The values leave out spin–orbit coupling.", "The remaining notes are on the crystal's structure and ground state.", "The gap in r²SCAN+U may be too narrow, but a U on Mo or W can also open a gap in a crystal that is really a metal.", "The magnetic orders were compared without spin–orbit coupling, which is strong on W, and can change which is lowest.", "r²SCAN+U can choose the wrong magnetic order, or give one to a crystal that really has none."], "caution": "The crystal's structure or ground state is in some doubt; see the notes after the results.", "values": {"lines_allowed_by_symmetry": 6, "strongest_line_cm-1": null, "strongest_line_percent_of_area": null, "strongest_line_efficiency_1e-9_per_cm_per_sr": null, "total_efficiency_1e-9_per_cm_per_sr": null, "lines": [{"frequency_cm-1": 103, "symmetry": "Eg", "kinetic_energy_and_motion": "F 100%"}, {"frequency_cm-1": 189, "symmetry": "Ag", "kinetic_energy_and_motion": "F 100%"}, {"frequency_cm-1": 203, "symmetry": "Eg", "kinetic_energy_and_motion": "F 100%"}, {"frequency_cm-1": 255, "symmetry": "Ag", "kinetic_energy_and_motion": "F 100%"}, {"frequency_cm-1": 386, "symmetry": "Eg", "kinetic_energy_and_motion": "F 100%; stretches W–F"}, {"frequency_cm-1": 656, "symmetry": "Ag", "kinetic_energy_and_motion": "F 100%; stretches W–F"}], "optical_modes_by_where_symmetry_allows_them": {"Raman": "3Ag + 3Eg", "infrared": "4Au + 4Eu"}}, "structure": {"cell": {"a": 5.142, "c": 14.021}, "sites": [["Mg", "3a", 0, 0, 0], ["W", "3b", 0, 0, 0.5], ["F", "18f", 0.003, 0.3874, 0.2512]], "relaxed_in": "r²SCAN+U (U = 3 eV on W)", "starting_structure": "a calculated one from the Materials Project"}, "ground_state": {"method": "r²SCAN+U", "program": "dft", "energy_above_hull_meV_per_atom": 0, "magnetic_order": "ferromagnetic", "kind_of_order_is_decided_in_this_method": false}, "notes_on_the_results": {"notes": ["The lines' areas aren't calculated. The DFT code gives a magnet's only in a GGA, and in PBEsol without a U this one has no gap, or almost none.", "A separate calculation of its harmonic spectrum, by frozen waves, found no imaginary mode at its own wavevectors.", "The remaining notes are on the crystal's structure and ground state.", "The magnetic order is undecided, since the lowest states are too close to rank with confidence."]}, "run_times": {"this_property": ["r²SCAN+U finite-difference Γ-point phonons with their ground state (8 atoms, 162 k-points, spin-polarised): 68 s on 16 vCPUs (AMD EPYC).", "PBEsol single point (8 atoms, 98 k-points, spin-polarised): 7 s on 4 vCPUs (Intel Xeon).", "Together these used 19 vCPU-minutes."]}}